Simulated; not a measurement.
{"property": "capture of carriers at a defect's level", "host": "wurtzite AlN", "formula": "AlN", "space_group": "P6_3mc", "defect": "Ni on a site of Al", "symbol": "Ni_Al", "level": "(-1/-2)", "series": ["Capture at the levels of Ni_Al in wurtzite AlN", "Capture at the (-1/-2) level of Ni_Al in wurtzite AlN, alone and with a neighbouring defect", "Capture at the (-1/-2) level of defects on a site of Al in wurtzite AlN", "Capture at the (-1/-2) level of Ni on a cation's site, in several hosts"], "method": "Every value is calculated by DFT, and not measured, in our plane-wave PAW DFT code. Each is under its method's name: the screened hybrid HSE06; DD-r²SCAN, which is r²SCAN with a share of 1/ε∞ = 0.236 of unscreened exact exchange; the middle-range hybrid HISS; or plain r²SCAN, whose gap is too narrow. The cell has 160 sites, on r²SCAN's lattice, with one mean-value k-point and smooth cutoffs centred on 480 eV (HSE06 and HISS) and 510 eV (DD-r²SCAN and r²SCAN). Each charge's start came from a search of many sites, shapes and spins in r²SCAN and HSE06. HSE06 relaxed those starts. To find two states that a downhill path joins, one charge's structure is then given the other charge and relaxed. Each method relaxed both states at those spins, and followed each along the line through the minima, with closed shells kept unpolarised. Lower electronic states were searched for at both minima's structures, and not at the other points. The points take a looser SCF tolerance than the default, which moved a test's energy by under 0.2 meV. Where the carrier leaves its orbital on the defect, the difference of the two curves is extended as a straight line. Levels have Kumagai and Oba's correction (Phys. Rev. B 89, 195205), and count from that method's own band edges. The ions beyond the cell are added, as a second vibration that a point charge displaces, to the relaxation energies, Huang–Rhys factors, light, barriers and cross-sections. Cross-sections follow Alkauskas, Yan and Van de Walle (Phys. Rev. B 90, 075202), on each method's anharmonic curves. All take HSE06's electron–phonon coupling with the bands within 26 meV of the edge, uncorrected for the cell's charge, and a point charge's Sommerfeld factor at HSE06's harmonic mean mass. That analysis is by our own code. There is no spin–orbit coupling, dispersion term, vibrational entropy or narrowing of the gap by vibrations.", "lab_check": {"result": "This kind missed most of the marks that were set before it was compared with measurements. Only its levels passed. The figures are HSE06's, mostly for Si, Ge and GaN, and no gate oxide or silicon nitride was checked.", "levels": "Passed in HSE06 and DD-r²SCAN, and missed in the other two. 55 of 57 were found, and missed by 0.13 eV on average (10% of the gap), and by up to 0.67. DD-r²SCAN's missed by 0.13, HISS's by 0.18 and r²SCAN's by 0.28. Differences within a host missed by 0.14 eV, which is 90% of their mean size, though those over 0.2 eV had the right sign in 93% of pairs. The only three in oxides (Ga₂O₃ and ZnO) were all about 0.4 eV too shallow (34 to 71% of their depth). HSE06's gaps of GaN and AlN are 8% too narrow, and the other hybrids' 5 to 16% too wide. Oxides' gaps may be further off.", "relaxation_energies": "Missed. 20 were too large by 0.17 eV on average (53% of the measured mean), as an offset and not a factor, and the other hybrids' were larger still. In GaN about 0.07 eV of that comes from how the measured ones are defined. Changes within a host were good to 28%, and those over 0.1 eV had the right sign in 96% of pairs. Ten phonon energies were 37% too low, largely as they leave out the ions beyond the cell.", "light": "Missed. All 16 energies were too low, by 0.45 eV on average (17%; DD-r²SCAN's missed by 12% and HISS's by 11%) and by up to 1.3 in ZnO, though changes over 0.2 eV within a host all had the right sign. Ten widths in GaN were within 11% on average, but their order was unreliable.", "cross_sections": "Missed badly. 30 of 44 got a value. The 16 that release under three times their relaxation energy were off by a median factor of 10, and by up to 10⁵. The other 14 were off by a median factor of about 6,000, and by up to 10¹⁰ or more, nearly all too low, as were all 7 at attractive centres.", "barriers": "Missed. The cross-sections' own had a value for only 11, which missed by 0.02 eV on average, or as much as their size. Of the 16 classical barriers on the curves, 8 were under 0.1 eV, and the rest were 0.12 to 2.3 eV. So a high barrier or a small cross-section here doesn't show that the real capture is slow."}, "known_error": "A random sample, of 69 levels of 25 defects, was repeated in HSE06 in a cell about twice as large, at one k-point. In gaps over 2 eV the levels moved by 0.3% of the gap on average, the relaxation energies by 1.5% of their mean and the barriers by 5% of theirs. In narrower gaps those were 1.3%, 7% and 27%, the last mostly in a few cases. Cross-sections typically moved under twofold, but at worst by over 10⁵ (in Ge). By the later, fuller set of those repeats, about one in nine distances between the minima, and one in seven Huang–Rhys factors, moved by 10% or more. Searching 26 crossings in all coordinates changed their barriers by about 20% of their mean, and lowered 5 by over 0.1 eV. In a small cell, VASP's HSE06 repeated 172 sums of the two relaxation energies to 0.3% of their mean in the wider gaps, and to 0.5% in the narrower. In one more it ended in another electronic state, and was 55% higher. A barrier that rests on an extended curve is rough. Searching 47 defects again, with three times the random moves, found a state that was over 0.1 eV lower at 5 of their 154 stable charges (3%), all in oxides.", "definitions": "Q is the mass-weighted distance along the straight line from the higher charge's minimum (x = 0) to the lower's (x = 1). A charge's relaxation energy is its energy at the other's structure above its own minimum. Its phonon energy is from the cell's curvature along Q about that minimum, and its Huang–Rhys factor counts the phonons in its relaxation. A barrier on the curves is the least classical energy at which the two states meet, with the carrier at its band's edge. Tunnelling or a crossing off the line can make a real activation energy far lower, and a repulsive centre's field adds to it. Marcus's is (released − λ)²/4λ, for the mean relaxation energy λ, where the two are within twofold. A capture is inverted if it releases more than the final charge's relaxation energy. Light's energies are vertical ones, between the level and that band's edge. They're given where they lie in the gap and both charges keep the carrier on the defect, and don't show that it glows. A width is at half height, for a Gaussian. It takes one vibration along the line for all those in the cell, and so is narrower than they would give wherever soft and stiff ones both take part. A cross-section is for direct capture by many phonons alone, into one final structure, and is the coefficient over √(3kT/m), with the density-of-states mass. It leaves out capture through excited or hydrogen-like states, other vibrations, Auger capture and light, so a real one can be far larger. The carrier is taken to be in its band, though many oxides trap holes by themselves. A host's atom between the sites, with an empty site beside it, has sometimes just swung aside by about 1 Å, with its bonds whole. A small v is a vacancy.", "band_gap_eV": {"HSE06": 5.59, "DD-r²SCAN": 6.65, "HISS": 6.62, "r²SCAN": 4.91}, "level_above_valence_band_eV": {"HSE06": 4.77, "DD-r²SCAN": 5.64, "HISS": 5.25, "r²SCAN": 4.17}, "distance_between_the_minima_u½Å": {"HSE06": 1.37, "DD-r²SCAN": 1.16, "HISS": 1.15, "r²SCAN": 2.25}, "longest_move_of_an_atom_Å": {"HSE06": 0.14, "DD-r²SCAN": 0.13, "HISS": 0.13, "r²SCAN": 0.27}, "part_of_each_relaxation_energy_from_ions_beyond_the_cell_eV": 0.2, "states": [{"charge": -1, "net_spin_μB": 2, "structure_in_HSE06": "One Ni lies on a 4-fold site of Al, with 4 N at 2.01 to 2.03 Å.", "relaxation_energy_eV": {"HSE06": 0.71, "DD-r²SCAN": 0.69, "HISS": 0.73, "r²SCAN": 0.88}, "phonon_energy_meV": {"HSE06": 49, "DD-r²SCAN": 56, "HISS": 59, "r²SCAN": 35}, "Huang_Rhys_factor": {"HSE06": 12.0, "DD-r²SCAN": 10.0, "HISS": 11.0, "r²SCAN": 21.0}}, {"charge": -2, "net_spin_μB": 1, "structure_in_HSE06": "One Ni lies on a 4-fold site of Al, with 4 N at 2.06 to 2.18 Å.", "relaxation_energy_eV": {"HSE06": 0.62, "DD-r²SCAN": 0.64, "HISS": 0.68, "r²SCAN": 0.6}, "phonon_energy_meV": {"HSE06": 43, "DD-r²SCAN": 52, "HISS": 54, "r²SCAN": 28}, "Huang_Rhys_factor": {"HSE06": 12.0, "DD-r²SCAN": 10.0, "HISS": 11.0, "r²SCAN": 16.0}}], "electron_capture": {"reaction": "Ni_Al(-1) + e⁻ → Ni_Al(-2)", "centre": "repulsive", "energy_released_eV": {"HSE06": 0.83, "DD-r²SCAN": 1.01, "HISS": 1.37, "r²SCAN": 0.73}, "barrier_rests_on_an_extended_curve_in": "r²SCAN", "barrier_on_the_curves_eV": {"HSE06": 0.02, "DD-r²SCAN": 0.06, "r²SCAN": 0.01}, "Marcus's_barrier_eV": {"HSE06": 0.01, "DD-r²SCAN": 0.05, "HISS": 0.16, "r²SCAN": 0.0}, "emitted_light_eV": {"HSE06": 0.2, "DD-r²SCAN": 0.37, "HISS": 0.69, "r²SCAN": 0.14}, "its_width_at_0_K_eV": {"HISS": 0.52}, "absorbed_light_that_frees_the_carrier_eV": {"HSE06": 1.54, "DD-r²SCAN": 1.7, "HISS": 2.1, "r²SCAN": 1.61}, "doubts_on_the_cross_section": "The coupling along the line is very weak, as it is where symmetry forbids it, so other vibrations, or a band just past the edge, may carry the capture.", "direct_multiphonon_cross_section_at_300_K_cm²": {"HSE06": 1.6e-19, "DD-r²SCAN": 5.6e-20, "HISS": 6.2e-21, "r²SCAN": 5.1e-19}, "its_range_among_the_hybrids_in_decades": 1.4, "in_HSE06": {"coupling_eV_per_u½Å": 0.0033, "coupling_taken_at": "Ni_Al(-2)", "Sommerfeld_factor_at_300_K": 0.0077, "coefficient_at_300_K_cm³_per_s": 3.4e-12, "cross_section_cm²": {"150 K": 3.7e-20, "450 K": 3.1e-19}, "its_activation_energy_near_300_K_eV": 0.05}}, "hole_capture": {"reaction": "Ni_Al(-2) + h⁺ → Ni_Al(-1)", "centre": "attractive", "energy_released_eV": {"HSE06": 4.77, "DD-r²SCAN": 5.64, "HISS": 5.25, "r²SCAN": 4.17}, "barrier_rests_on_an_extended_curve_in": "HSE06, DD-r²SCAN, HISS and r²SCAN", "barrier_on_the_curves_eV": {"HSE06": "over 2.5", "DD-r²SCAN": "over 2.5", "HISS": "over 2.5", "r²SCAN": "over 2.5"}, "Marcus's_barrier_eV": {"HSE06": "over 2.5", "DD-r²SCAN": "over 2.5", "HISS": "over 2.5", "r²SCAN": "over 2.5"}, "emitted_light_eV": {"HSE06": 4.06, "DD-r²SCAN": 4.95, "HISS": 4.52, "r²SCAN": 3.3}, "its_width_at_0_K_eV": {"HSE06": 0.52, "DD-r²SCAN": 0.53, "HISS": 0.55, "r²SCAN": 0.51}, "absorbed_light_that_frees_the_carrier_eV": {"HSE06": 5.39, "DD-r²SCAN": 6.28, "HISS": 5.93, "r²SCAN": 4.77}, "doubts_on_the_cross_section": "In HSE06 the capture releases over three times its relaxation energy, where one vibration gives far too little, and other routes usually take over. An attractive centre often captures much faster through its hydrogen-like states.", "direct_multiphonon_cross_section_at_300_K_cm²": {"HSE06": "under 1e-24", "DD-r²SCAN": "under 1e-24", "HISS": "under 1e-24", "r²SCAN": "under 1e-24"}, "in_HSE06": {"coupling_eV_per_u½Å": 0.1, "coupling_taken_at": "Ni_Al(-1)", "Sommerfeld_factor_at_300_K": 32.0}}, "agreement_between_methods": {"the_level_lies": {"in the gap's upper half": "HSE06, DD-r²SCAN, HISS and r²SCAN"}, "the_lower_barrier_on_the_curves_is": {"the electron's": "HSE06, DD-r²SCAN, HISS and r²SCAN"}, "the_electron's_capture_is": {"inverted": "HSE06, DD-r²SCAN, HISS and r²SCAN"}, "the_hole's_capture_is": {"inverted": "HSE06, DD-r²SCAN, HISS and r²SCAN"}, "range_of_λ_among_the_hybrids_as_percent_of_its_mean": 6}, "atoms_in_HSE06": {"orbital_that_takes_the_carrier": "By Löwdin's projections at x = 0.5 and one k-point, which can make like atoms differ, it has 80% on Ni1 (mostly d), and 0% on the half of the atoms that is furthest from the defect.", "bonds_and_near_distances_that_change_most_Å_from_-1_to_-2": ["N2–Ni1 2.009 → 2.178", "N1–Ni1 2.009 → 2.068", "N3–Ni1 2.016 → 2.064", "Al1–N2 1.859 → 1.822", "N2–Al3 1.847 → 1.810", "N1–Al2 1.847 → 1.813"], "columns": "atom | place at x = 0, in Å from the defect's middle | move to x = 1, in Å | moments at x = 0 and 1, in μB | Bader charges likewise", "nearest_atoms": ["Ni1 | 0.00 0.00 0.00 | 0.08 0.03 0.11 | 1.68 0.95 | 1.07 0.56", "N1 | 1.64 -0.99 -0.60 | 0.06 -0.04 -0.04 | 0.05 0.01 | -2.31 -2.37", "N2 | -1.64 -0.99 -0.60 | -0.05 -0.01 -0.03 | 0.05 0.01 | -2.31 -2.38", "N3 | -0.01 1.92 -0.61 | -0.01 0.03 -0.03 | 0.04 0.01 | -2.33 -2.37", "N4 | 0.00 -0.03 2.03 | 0.00 0.00 0.13 | 0.06 0.01 | -2.31 -2.37", "Al1 | -1.56 -0.93 -2.46 | 0.00 0.01 0.01 | 0.01 0.00 | 2.48 2.48", "Al2 | 3.10 -0.04 0.01 | -0.03 0.01 0.00 | 0.01 -0.01 | 2.48 2.48", "Al3 | -3.10 -0.04 0.01 | 0.02 0.00 0.00 | 0.01 0.00 | 2.48 2.48"]}, "curves_in_HSE06": {"columns": "x | Q in u½Å | the cell's energy in eV above its own minimum, of Ni_Al(-1) | of Ni_Al(-2). Brackets mark a point that the curve leaves out, as one charge's electrons are changing their state there or before it, and a dash one that wasn't obtained.", "points": ["-2.07 | -2.85 | 2.619 | –", "-1.55 | -2.13 | 1.414 | (2.945)", "-1.04 | -1.42 | 0.611 | 1.829", "-0.52 | -0.71 | 0.147 | 0.991", "0.00 | 0.00 | 0.000 | 0.424", "0.25 | 0.34 | 0.033 | 0.237", "0.50 | 0.69 | 0.131 | 0.104", "0.75 | 1.03 | 0.291 | 0.026", "1.00 | 1.37 | 0.509 | 0.000", "1.58 | 2.17 | 1.226 | 0.137", "2.22 | 3.04 | 2.317 | 0.595", "2.87 | 3.95 | (3.723) | 1.394", "3.57 | 4.91 | – | 2.593"]}, "host_crystal": {"primitive_cell_Å": ["3.1071 0.0000 0.0000", "-1.5536 2.6908 0.0000", "0.0000 0.0000 4.9789"], "supercell_matrix": [[-4, 0, 0], [1, -2, 2], [2, 5, 0]], "nearest_image_Å": 12.4, "means_over_directions_in_r²SCAN": {"optical_permittivity": 4.24, "static_permittivity": 8.23, "mean_longitudinal_optical_phonon_meV": 113}, "masses_of_one_band_and_valley_in_HSE06": {"electron": {"density_of_states": 0.3, "harmonic_mean": 0.3}, "hole": {"density_of_states": 1.6, "harmonic_mean": 0.64}}}, "run_times": ["HSE06 relaxation and search for lower electronic states in our DFT code, 3 runs (160 atoms): 30 to 79 s each on one H200.", "HSE06 in our DFT code: both charges' relaxations, the points of both curves, and the searches for lower electronic states (160 atoms): 254 s on one H200.", "HSE06 relaxation of the perfect supercell, and band edges in the primitive cell, in our DFT code (160 atoms): 16 s on one H200.", "HSE06 electron–phonon couplings with the band edges in our DFT code (160 atoms): 136 s on one H200.", "DD-r²SCAN in our DFT code: both charges' relaxations, the points of both curves, and the searches for lower electronic states (160 atoms): 295 s on one H200.", "DD-r²SCAN relaxation of the perfect supercell, and band edges in the primitive cell, in our DFT code (160 atoms): 17 s on one H200.", "HISS in our DFT code: both charges' relaxations, the points of both curves, and the searches for lower electronic states (160 atoms): 363 s on one H200.", "HISS relaxation of the perfect supercell, and band edges in the primitive cell, in our DFT code (160 atoms): 34 s on one H200.", "r²SCAN in our DFT code: both charges' relaxations, the points of both curves, and the searches for lower electronic states (160 atoms): 960 s on 32 vCPUs (Intel Xeon).", "r²SCAN relaxation of the perfect supercell, and band edges in the primitive cell, in our DFT code (160 atoms): 12 s on one H200."]}